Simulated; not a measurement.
{"formula": "MgCu4Au", "space_group": "F-43m", "property": "optical response and colour of a metal", "method": {"name": "r²SCAN", "program": "dft", "known_error": "In our tests on 21 metals, its reflectance near 633 nm missed the measured one by 4 percentage points in the median, but by 19 to 28 in copper, TiN and AuAl₂, and in an earlier test by 38 in VN."}, "notes": ["The spectrum is that of independent particles, without local fields or spin–orbit coupling. The free electrons' damping isn't calculated, but taken as 0.1 eV. The transitions between bands are smeared by 0.1 eV, and their lifetimes, which would smooth peaks and dips, are left out.", "A reflectance is a flat surface's at normal incidence, and the colour is that of its mirror reflection in daylight. They and ε are means over polarisations. The film is free-standing and has that mean ε, and the sunlight is AM1.5G. The sphere is far smaller than the wavelength, and a value for a range is a mean over photon energy.", "r²SCAN puts the filled d bands of Cu too high, so any transitions from them begin too low, in a true metal by some tenths of an eV.", "The lowest plasmon is taken as the first energy at which ε₁ rises through zero with an ε₂ under 2, or under 5 if that zero is sharp."], "structure": {"cell": {"a": 6.879}, "sites": [["Mg", "4a", 0, 0, 0], ["Cu", "16e", 0.625, 0.625, 0.625], ["Au", "4c", 0.25, 0.25, 0.25]], "relaxed_in": "r²SCAN", "starting_structure": "a calculated one from the Alexandria database"}, "values": {"unscreened_plasma_energy_of_free_electrons_eV": 6.13, "lowest_plasmon_eV": null, "interband_onset_eV": null, "reflectance_percent": {"450 nm": 60, "550 nm": 65, "633 nm": 74, "650 nm": 76}, "permittivity_at_633_nm": {"ε1": -14, "ε2": 11}, "interband_ε2": {"0.5 eV": 105, "0.75 eV": 75, "1 eV": 30, "1.25 eV": 26, "1.5 eV": 16, "2 eV": 10, "3 eV": 9.0, "5 eV": 2.8}, "plasmonic_quality_−ε1/ε2_at_633_nm": 1.3, "colour_CIELAB": {"L*": 85, "a*": 3, "b*": 5, "C*": 6}, "sunlight_absorbed_by_an_opaque_piece_percent": 24, "daylight_through_a_10_nm_film_percent": 33, "absorption_of_a_small_sphere_in_water_um2_per_um3": {"400 to 700 nm": 21, "700 to 1350 nm": 2.5}, "mean_interband_ε2_from_800_to_2500_nm": 49}, "ground_state": {"method": "r²SCAN", "program": "dft", "energy_above_hull_meV_per_atom": 65, "magnetic_order": "none"}, "notes_on_the_results": {"notes": ["The mean ε₁ first rises through zero at 5.40 eV, but with an ε₂ of 3.3 that is too damped to count as a plasmon. With such a loss a zero counts only if its width is under a fifth of its energy, and this one's width is 2.27 eV. The mean ε has no plasmon up to 22 eV.", "Up to 8 eV, the mean ε₂ of the transitions between bands has a local peak of 4.2 at 5.8 eV. It is already over 1 at 0.3 eV, the lowest energy that is looked at, so no onset is given.", "Between 0.5 and 5 eV, a small sphere of it in water absorbs with its most prominent peak at 4.70 eV, where its cross-section for each volume is 143 μm² per μm³ and ε is −2.4 + 3.1i. The sphere's plasmon needs ε₁ near −3.5 and a small ε₂."]}, "run_times": {"this_property": ["r²SCAN single point with independent-particle optics (6 atoms, 9×9×9 k-mesh, 80 bands, k·p interpolation between the k-points): 35 s on 4 vCPUs (AMD EPYC)."]}}